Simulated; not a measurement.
{"formula": "K4Ag2AsP", "space_group": "Amm2", "property": "effective masses", "method": {"name": "r²SCAN+rVV10 without spin–orbit coupling or phonons, as the bare bands' conductivity masses, averaged over each edge's carriers at 300 K", "program": "The DFT code and BoltzTraP2 26.3.1", "known_error": "In our tests against HSE06 with spin–orbit coupling, r²SCAN's mean masses were 8% off for the electrons of 12 semiconductors and 13% off for the holes of nine, which were mostly too light."}, "notes": ["A carrier's mass is the harmonic mean over directions.", "The distance to the next band is the least at one k-point, among the states within 0.1 eV of the edge.", "Coordinates of k are in the reciprocal axes of the conventional cell.", "The remaining notes are on the crystal's structure and ground state.", "The gap in r²SCAN+rVV10 is typically 20 to 30% too narrow, by our tests."], "structure": {"cell": {"a": 5.912, "b": 9.813, "c": 7.777}, "sites": [["K", "4d", 0, 0.1697, 0], ["K", "4e", 0.5, 0.172, 0.2816], ["Ag", "4c", 0.2522, 0, 0.6486], ["As", "2a", 0, 0, 0.3848], ["P", "2b", 0.5, 0, 0.8996]], "relaxed_in": "r²SCAN+rVV10", "starting_structure": "a calculated one from the Open Quantum Materials Database"}, "values": {"electron_mass_mₑ": 0.4, "electron_masses_by_direction_mₑ": {"along a": 0.2, "along b": 0.71, "along c": 1.1}, "electron_density_of_states_mass_mₑ": 0.52, "effective_density_of_conduction_states_at_300_K_per_cm3": 9.4e+18, "conduction_bottom_at": "Γ", "distance_to_the_next_conduction_band_eV": 0.28, "hole_mass_mₑ": 3.0, "hole_masses_by_direction_mₑ": {"along a": 2.4, "along c": 2.7, "along b": 4.6}, "hole_density_of_states_mass_mₑ": 3.0, "effective_density_of_valence_states_at_300_K_per_cm3": 1.3e+20, "valence_top_at": "zone-boundary point k = (0, 1, 0)", "distance_to_the_next_valence_band_eV": 0.24}, "ground_state": {"method": "r²SCAN+rVV10", "program": "dft", "energy_above_hull_meV_per_atom": 1, "magnetic_order": "none"}, "run_times": {"this_property": ["r²SCAN+rVV10 single point with band energies (8 atoms, 36 k-points, bands at 48 k-points): 17 s on 4 vCPUs (AMD EPYC).", "r²SCAN+rVV10 single point with band energies, 5 runs (8 atoms, 36 k-points): from 9 s (bands at 249 k-points) to 24 s (bands at 287 k-points) on 16 vCPUs (AMD EPYC), summing to 75 s.", "BoltzTraP2, band interpolation and Boltzmann transport (8 atoms, 6 bands, 792 irreducible k-points): 20 s on 4 vCPUs (Intel Xeon).", "Together these used 22 vCPU-minutes."]}}